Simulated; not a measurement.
{"formula": "AgAlSiO4", "space_group": "R3c", "property": "effective masses", "method": {"name": "r²SCAN without spin–orbit coupling or phonons, as the bare bands' conductivity masses, averaged over each edge's carriers at 300 K", "program": "The DFT code and BoltzTraP2 26.3.1", "known_error": "We have no test on bands as narrow as its holes', whose masses depend strongly on the functional, and whose real carriers often hop as small polarons, while in our tests the electrons' masses of 12 semiconductors were 8% off HSE06's."}, "notes": ["A carrier's mass is the harmonic mean over directions.", "The distance to the next band is the least at one k-point, among the states within 0.1 eV of the edge.", "The remaining notes are on the crystal's structure and ground state.", "r²SCAN puts Cu's and Ag's filled d levels too high, so such a compound's gap is typically 0.8 to 1.5 eV too narrow, and can close."], "structure": {"cell": {"a": 12.929, "c": 15.785}, "sites": [["Ag", "18b", 0.0084, 0.5029, 0], ["Al", "18b", -0.0002, 0.2461, 0.0012], ["Si", "18b", 0.0008, 0.2505, 0.5011], ["O", "18b", 0.0345, 0.361, 0.5665], ["O", "18b", 0.0354, 0.3632, 0.073], ["O", "18b", 0.099, 0.2098, 0.5006], ["O", "18b", 0.1922, 0.3965, 0.1966]], "relaxed_in": "r²SCAN", "starting_structure": "a calculated one from the Materials Project"}, "values": {"electron_mass_mₑ": 0.63, "electron_masses_by_direction_mₑ": {"in the ab plane": 0.68, "along c": 0.56}, "electron_density_of_states_mass_mₑ": 0.63, "effective_density_of_conduction_states_at_300_K_per_cm3": 1.3e+19, "conduction_bottom_at": "Γ", "distance_to_the_next_conduction_band_eV": 1.29, "hole_mass_mₑ": 8.3, "hole_masses_by_direction_mₑ": {"in the ab plane": 34, "along c": 3.3}, "hole_density_of_states_mass_mₑ": 11, "effective_density_of_valence_states_at_300_K_per_cm3": 8.6e+20, "valence_top_at": "Γ", "distance_to_the_next_valence_band_eV": 0.0}, "ground_state": {"method": "r²SCAN", "program": "dft", "energy_above_hull_meV_per_atom": 68, "magnetic_order": "none"}, "run_times": {"this_property": ["r²SCAN single point with band energies, 5 runs (42 atoms, 3×3×3 k-mesh): from 15 s (bands at 16 k-points) to 2.9 min (bands at 103 k-points) on 16 vCPUs, summing to 8.8 min.", "BoltzTraP2, band interpolation and Boltzmann transport (42 atoms, 13 bands, 277 irreducible k-points): 4 s on 4 vCPUs (Intel Xeon).", "Together these used 2.3 vCPU-hours."]}}